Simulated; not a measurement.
{"fragment": "MoH2(EtCp)2", "formula": "MoC14H20", "covered_by": "O*, 16 in the cell, or 9.1 a nm²", "abbreviations": {"EtCp": "ethylcyclopentadienyl, C7H9"}, "face": "Mo(110)", "about": "Part of a network of reactions for the thermal atomic layer deposition of Mo on itself. The slab was cut from the crystal at rev-vdW-DF2's lattice (a = 3.149 Å), and is 6.7 Å thick, with its lowest 50% of atoms held. In rev-vdW-DF2's tests of this slab with Cl, CO and an adatom, a finer k-mesh than the energies' moved an energy of adsorption by up to 0.03 eV (1.5%), a wider cell (where the site was the same) by 0.02 eV (0.8%), and more held layers by 0.02 eV (0.9%), where the percentages are of those energies' mean size. ", "method": "Plane-wave PAW DFT in our DFT code. rev-vdW-DF2 made the structures and vibrations, from starts that learned potentials proposed, and r²SCAN+rVV10, optB88-vdW and RPBE are single points on those structures. optB88-vdW is close kin to rev-vdW-DF2, so their agreement shows little. RPBE has no dispersion, so it binds large fragments too weakly, to the slab and to each other. A star marks what is adsorbed. Energies are electronic, with no zero-point energy unless they say so. PET-MAD ran with D3 dispersion. The slab is Mo100, with its lowest 50 atoms held, in a cell of 1.75 nm² by 25 Å, with a dipole correction. Its k-mesh is 2×2 shifted for structures and 3×3 for energies, which are extrapolated from a Gaussian smearing of 0.2 eV. Each energy had a search for lower electronic states. rev-vdW-DF2's also tested for a magnet, and the other methods have spin only where it found one. In a bond or a structure the slab's atoms are marked (s) and the layer's (l), and z is from the slab's highest atom under the layer alone. Atoms count as bonded within 1.22 times the sum of their covalent radii plus 0.1 Å, and hollows of different stacking aren't told apart. Wavenumbers are with the slab held still, so by the reduced mass the stretch of a bond to one of its atoms is too low, by up to about half where that atom is much the lighter. The layer is held still too, so the stretch of a heavy atom's bond to one of its light atoms can be several times too low. The layer's copies are spectators, and whatever the equation names is added to them. Every structure has that same count, which stay whole on the slab but are arranged anew, and its energy is taken against the layer alone, as its own search arranged it, which needn't be the lowest way. What is added can squeeze the spectators into the rest of a small cell, which can cost more than on a wide face at this coverage. Only a metal atom that is added, bare or in a complex, may bond to spectators, and not if one of its ligands is their like. Any other bond to one counts as another species, and so as another step. Whether such a layer would form, or last at a process's temperature, isn't tested here.", "the_layer_alone_in_rev-vdW-DF2": {"copies_by_their_bonds": {"O to 3 Mo": 15, "O to 4 Mo": 1}}, "known_errors": ["Against 9 binding energies of H, O and small molecules on Ru, Rh and Ir, derived from measurements, the mean absolute error was 0.33 eV (29% of the mean size) in rev-vdW-DF2, 0.49 (43%) in r²SCAN+rVV10, 0.33 (29%) in optB88-vdW and 0.29 (25%) in RPBE. In rev-vdW-DF2, all of them were too strong. RPBE's error is mostly that of NH₃ and two alkanes, which it binds too weakly or not at all. In rev-vdW-DF2, 7 differences between them of over 0.2 eV (0.61 on average) were 25% off, and 100% had the right sign. So rev-vdW-DF2 missed our pass mark (0.2 eV and 25%, with differences under 50% off and 85% right in sign). Trends between faces are barely tested. No measured case had a halogen, a precursor or a large ligand, or was on Mo or a compound.", "In all 26 whole reactions that were checked against tabulated enthalpies (of metal halides, carbonyls and RuO₄), all four methods put the way from the gaseous precursor to the film too far uphill, by a mean 1.6 to 1.9 eV a molecule (47% to 57% of the mean size). Their spread doesn't show this error, and how it's shared among the steps is unknown.", "That check is of clean faces. Among spectators only two values were checked, water's binding among O on Ru and CO's barrier to burning among O on Rh (with 0.44 of a layer, against the measured 0.5), and the mean absolute error was 0.18 eV (20% of the mean size) in rev-vdW-DF2, 0.33 (37%) in r²SCAN+rVV10, 0.18 (21%) in optB88-vdW and 0.27 (30%) in RPBE. These are too few for a pass.", "A lower arrangement may exist. A fragment that is no step's reactant has seldom had such a start.", "Of 161 random states and tops on covered faces, a search twice as long from another seed found one lower by over 0.1 eV for 29 (18%), by 1.12 eV at most, and only a higher one for 25. It found one for 1 of the 2 that had none.", "In 14 random cases with no spin in the narrower cells, VASP's r²SCAN+rVV10 gave the saddles' heights over their two ends within 0.008 eV of this program's on average (1.0% of their mean size), and 0.04 eV at worst."], "search": "The learned potential PET-MAD relaxed 56 starts, and then 48 changes to the lowest. The starts brought the free molecule down onto the layer or into a hole in it, or took its poses from the clean face, so a lower form may lie behind a barrier. Some were set aside, as it broke up (1 start). Another learned potential relaxed the lowest again. DFT relaxed 4 of the proposed structures.", "reaction": "MoH2(EtCp)2(g) → MoH2(EtCp)2*", "its_energy_eV": {"covered": {"rev-vdW-DF2": -3.55, "r²SCAN+rVV10": -3.95, "optB88-vdW": -3.38, "RPBE": -0.55, "range": "3.40 eV, 119% of their mean size (0.57 eV without RPBE)", "signs": "agree"}, "clean": {"rev-vdW-DF2": -4.77, "r²SCAN+rVV10": -5.22, "optB88-vdW": -4.59, "RPBE": -2.17}}, "rise_from_the_clean_face_eV": {"rev-vdW-DF2": 1.22, "r²SCAN+rVV10": 1.27, "optB88-vdW": 1.21, "RPBE": 1.62, "range": "0.41 eV, 31% of their mean size (0.06 eV without RPBE)", "signs": "agree"}, "entrance": "PET-MAD pressed the molecule through the layer onto the slab and lifted it off in several ways, and DFT relaxed only the highest point of the lowest one or two, with the height of its centre held and springs that keep its bonds from stretching far, which can raise it. A point whose layer then moved by over 0.8 Å is passed over, so the easiest way in may be lower. It lay 3.0 Å from the slab, and at -0.75 eV against the free molecule in rev-vdW-DF2. So no clear barrier over the gas was seen, but the potential may hide one further in. In rev-vdW-DF2 it takes 0.8 eV/Å to hold it there, so it's on a steep slope, and the top lies elsewhere. The layer moved by up to 0.5 Å in that relaxation, so a point further in may lie higher.", "in_rev-vdW-DF2": {"bonded": "Mo to 4 Mo; C to 1 Mo (×2); C to 2 Mo (×2); C to 3 Mo; H to 2 Mo; H to 1 Mo", "bonded_on_the_clean_face": "Mo to 4 Mo; C to 1 Mo (×3); C to 3 Mo; C to 2 Mo (×2); H to 1 Mo (×2)", "bonds_to_the_slab_Å": {"Mo1–Mo(s)": [2.54, 2.97, 2.99, 3.02], "C9–Mo(s)": [2.21], "C10–Mo(s)": [2.42, 2.55], "C12–Mo(s)": [2.12], "C14–Mo(s)": [2.31, 2.42], "C16–Mo(s)": [2.48, 2.64, 2.66], "H34–Mo(s)": [1.91, 2.08], "H35–Mo(s)": [1.89]}, "own_bonds_Å": {"C2–C6": 1.54, "C6–C9": 1.51, "C9–C10": 1.46, "Mo1–C12": 2.47, "C10–C12": 1.49, "Mo1–H13": 2.16, "C12–C14": 1.51, "C9–C16": 1.49, "C14–C16": 1.51, "C18–C22": 1.53, "Mo1–C25": 2.36, "C22–C25": 1.5, "Mo1–C26": 2.31, "C25–C26": 1.44, "Mo1–C28": 2.32, "C26–C28": 1.43, "Mo1–C30": 2.37, "C28–C30": 1.44, "Mo1–C32": 2.39, "C25–C32": 1.43, "C30–C32": 1.42, "Mo1–H34": 1.88, "Mo1–H35": 1.89}, "bader_charge_e": -1.07, "bader_charges_e": {"Mo1": 0.85, "C2": 0.03, "C6": 0.06, "C9": -0.16, "C10": -0.28, "C12": -0.35, "C14": -0.29, "C16": -0.29, "C18": 0.03, "C22": 0.07, "C25": -0.12, "C26": -0.14, "C28": -0.15, "C30": -0.12, "C32": -0.13}, "work_function_eV": {"the_layer_alone": 5.62, "with_it": 4.59}, "wavenumbers_cm-1": "40 51 64 66 71 87 89 115 117 142 161 169 209 219 226 227 245 285 309 321 332 360 367 412 444 527 538 571 574 580 620 632 638 703 759 762 787 795 797 811 818 834 865 870 884 893 905 914 929 948 953 960 967 1011 1021 1024 1026 1036 1042 1046 1054 1086 1133 1168 1194 1199 1209 1214 1245 1280 1292 1295 1309 1309 1336 1350 1354 1363 1369 1395 1420 1427 1438 1444 1448 1449 1454 2750 2905 2929 2935 2940 2956 2989 3011 3016 3020 3022 3027 3027 3034 3087 3112 3139 3144", "to_the_nearest_spectators_Å": ["H8–O(l) 2.24", "H11–O(l) 2.31", "H17–O(l) 2.38"], "structure_Å": "Mo1 0.00 0.00 1.94; C2 2.56 -4.57 4.49; H3 2.64 -5.37 5.24; H4 1.58 -4.09 4.61; H5 3.34 -3.82 4.71; C6 2.74 -5.14 3.08; H7 1.95 -5.89 2.88; H8 3.71 -5.66 3.00; C9 2.66 -4.05 2.03; C10 1.39 -3.35 1.83; H11 0.47 -3.81 2.21; C12 1.59 -1.89 2.06; H13 1.13 -1.50 3.00; C14 3.07 -1.67 1.87; H15 3.53 -0.84 2.41; C16 3.72 -3.03 1.86; H17 4.66 -3.17 2.41; C18 2.69 2.40 3.82; H19 2.97 2.03 2.82; H20 2.15 3.35 3.68; H21 3.62 2.61 4.36; C22 1.85 1.37 4.57; H23 2.41 0.43 4.70; H24 1.66 1.74 5.60; C25 0.50 1.07 3.98; C26 -0.31 1.93 3.16; H27 -0.02 2.92 2.80; C28 -1.59 1.32 2.99; H29 -2.46 1.77 2.51; C30 -1.59 0.07 3.69; H31 -2.41 -0.63 3.75; C32 -0.32 -0.07 4.30; H33 0.00 -0.91 4.91; H34 -1.65 -0.62 1.27; H35 1.67 0.73 1.45; Mo(s) -1.12 -1.79 -0.14; Mo(s) -1.91 0.83 -0.20; Mo(s) 1.59 -1.64 -0.05; Mo(s) 0.84 1.03 -0.22; Mo(s) 2.47 -4.19 -0.17; Mo(s) 4.25 -1.62 -0.11; Mo(s) 5.19 -4.13 -0.05; O(l) 4.87 -5.80 1.09; O(l) -1.48 -3.40 1.06; O(l) 6.65 -3.30 1.12"}, "doubts": ["Some of these results are doubtful; see the notes after them."], "notes_on_the_results": {"doubts": ["MoH2(EtCp)2* has a ring that lies on the surface, and holds its Mo by only one carbon, so it's well on the way to splitting.", "MoH2(EtCp)2* on the clean face has a ring that lies on the slab, and holds its Mo by only one carbon, so it's well on the way to splitting.", "On PET-MAD 36 of 112 starts of MoH2(EtCp)2* on the clean face broke up, so it may split as it lands. Its state is only the lowest that stayed whole."]}, "run_times": ["a search for a fragment's layers with the learned potential PET-MAD (137 atoms): 3,365 s on 16 vCPUs (AMD EPYC).", "anneals by molecular dynamics, and relaxations with a learned potential, and not DFT (116 atoms): 121 s on one shared H100.", "relaxations with a learned potential, and not DFT, 2 runs (116 to 151 atoms): 2 s each on one shared H100.", "rev-vdW-DF2 relaxation of a slab in our DFT code, 8 runs (116 to 151 atoms): 97 to 2,925 s each on 16 vCPUs (AMD EPYC, Intel Xeon).", "rev-vdW-DF2 single point on a slab in our DFT code, with a search for lower electronic states, 4 runs (116 atoms): 46 to 705 s each on 16 vCPUs (AMD EPYC).", "a search for a fragment's poses with the learned potential PET-MAD (135 atoms): 2,221 s on 16 vCPUs (Intel Xeon).", "a search for a fragment's poses among spectators with the learned potential PET-MAD (151 atoms): 2,558 s on 16 vCPUs (Intel Xeon).", "r²SCAN+rVV10 single point on a slab in our DFT code, with a search for lower electronic states, 3 runs (116 to 151 atoms): 399 to 774 s each on 16 vCPUs (AMD EPYC, Intel Xeon).", "optB88-vdW single point on a slab in our DFT code, with a search for lower electronic states, 3 runs (116 to 151 atoms): 96 to 151 s each on 16 vCPUs (AMD EPYC).", "RPBE single point on a slab in our DFT code, with a search for lower electronic states, 3 runs (116 to 151 atoms): 96 to 252 s each on 16 vCPUs (AMD EPYC, Intel Xeon).", "a run of our DFT code that needed more memory, 3 runs (116 to 151 atoms): 276 to 806 s each on 16 vCPUs (AMD EPYC, Intel Xeon).", "rev-vdW-DF2 single point on a slab in our DFT code, with a search for lower electronic states, 4 runs (116 to 151 atoms): 378 to 661 s each on 32 vCPUs (AMD EPYC, Intel Xeon).", "rev-vdW-DF2 force constants of an adsorbate by finite differences in our DFT code, 6 runs (151 atoms): 1,404 to 4,347 s each on 16 vCPUs (AMD EPYC, Intel Xeon).", "rev-vdW-DF2 relaxation with a molecule's height held in our DFT code, with the learned potential PET-MAD choosing the steps (151 atoms): 2,351 s on 16 vCPUs (Intel Xeon).", "r²SCAN+rVV10 single point on a slab in our DFT code, with a search for lower electronic states (151 atoms): 484 s on 32 vCPUs (AMD EPYC).", "optB88-vdW single point on a slab in our DFT code, with a search for lower electronic states (151 atoms): 361 s on 32 vCPUs (AMD EPYC).", "RPBE single point on a slab in our DFT code, with a search for lower electronic states (151 atoms): 233 s on 32 vCPUs (AMD EPYC)."]}